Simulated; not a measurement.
{"material": "3 layers of WSe₂, stacked as AbA BcB AbA, with added electrons or holes", "series": ["3 layers of WSe₂, stacked as AbA BcB AbA: the density of added electrons changes"], "method": "Plane-wave PAW DFT in VASP, for free-standing layers, in r²SCAN+rVV10, rev-vdW-DF2, rev-vdW-DF2 with spin–orbit coupling and LDA at 380 eV and 27×27 k-points. Each method's structures were relaxed with no field or carriers, and their atoms are held, so only the electrons respond. Electrons are added, or for a negative density taken away, with Fermi–Dirac fillings at 300 K and a truncated Coulomb interaction. So their field is the same on both sides, as between two distant, equal gates. A point is null where that field would pull the electrons out into the vacuum. Energies are the electrons' free energies. There is no magnetism, and spin–orbit coupling only where it's named, though it can decide which valleys the carriers fill. VASP's BRMIX warning comes at the first mixing, since the runs start from neutral atoms. Each layer's type of structure is assumed, and it may never have been made in that form. The FFT grids are set by hand, so that compared runs share them, and VASP warns wherever one is under its accurate size.", "definitions": "A stacking's letters are its planes' sites from the bottom, with capitals for the anions and a space between layers. The potential's step is the electrostatic potential in the vacuum above less that below, and so is positive where the dipole points up. With carriers, each side's sloping potential is carried on to the plane midway between the outermost atoms. Each list runs over the stated points.", "known_errors": ["Against measurements, r²SCAN+rVV10's mean absolute error, as a share of their mean, is 38% for the steps of MoS₂'s and WSe₂'s bilayers with up to 5×10¹² carriers/cm² (Deb et al., arXiv:2206.12215; 9 values, mostly too high; 82% in changes between like cases, with 8 of 13 the right way; mark missed). The marks are our own, and were set beforehand. In rev-vdW-DF2 with spin–orbit coupling the error is 52%, with 13 of those changes the right way. Those devices had one gate, where this calculation has two, and their authors warn that the probe underestimates the step under a gate.", "With the atoms held, the lattice's own response is missing."], "added_electrons_1e13_per_cm2": [-3, -1, -0.3, 0, 0.3, 1, 3], "stack": {"potential's_step_mV": {"r²SCAN+rVV10": [0.0, 0.0, 0.0, 0.0, 0.0, 0.0, 0.0], "rev-vdW-DF2": [0.0, 0.0, 0.0, 0.0, 0.0, 0.0, 0.0], "rev-vdW-DF2 with spin–orbit coupling": [0.0, 0.0, 0.0, 0.0, 0.0, 0.0, 0.0], "LDA": [0.0, 0.0, 0.0, 0.0, 0.0, 0.0, 0.0]}, "carriers'_share_on_each_layer_from_the_bottom": {"r²SCAN+rVV10": [[0.24, 0.52, 0.24], [0.21, 0.58, 0.21], [0.2, 0.6, 0.2], null, [0.3, 0.4, 0.3], [0.31, 0.37, 0.31], [0.34, 0.31, 0.34]], "rev-vdW-DF2": [[0.23, 0.54, 0.23], [0.2, 0.59, 0.2], [0.2, 0.61, 0.2], null, [0.3, 0.4, 0.3], [0.31, 0.39, 0.31], [0.33, 0.35, 0.33]], "rev-vdW-DF2 with spin–orbit coupling": [[0.31, 0.37, 0.31], [0.23, 0.53, 0.23], [0.18, 0.64, 0.18], null, [0.31, 0.39, 0.31], [0.31, 0.37, 0.31], [0.33, 0.33, 0.33]], "LDA": [[0.22, 0.57, 0.22], [0.2, 0.6, 0.2], [0.2, 0.61, 0.2], null, [0.3, 0.4, 0.3], [0.31, 0.38, 0.31], [0.32, 0.35, 0.32]]}, "Fermi_level_over_the_carriers'_band_edge_meV": {"r²SCAN+rVV10": [-72.0, -12.0, 29.0, null, -68.0, -35.0, -2.0], "rev-vdW-DF2": [-67.0, -10.0, 30.0, null, -67.0, -34.0, 1.0], "rev-vdW-DF2 with spin–orbit coupling": [-36.0, 9.0, 38.0, null, -44.0, -7.0, 37.0], "LDA": [-73.0, -12.0, 29.0, null, -64.0, -30.0, 6.0]}}, "r²SCAN+rVV10_structure_of_the_stack": {"cell_A": [[2.8606, -1.6516, 0.0], [2.8606, 1.6516, 0.0], [0.0, 0.0, 31.0]], "fractional_positions": {"Se": "0.0000 0.0000 0.2328; 0.0000 0.0000 0.3404; 0.3333 0.3333 0.4462; 0.3333 0.3333 0.5538; 0.0000 0.0000 0.6596; 0.0000 0.0000 0.7672", "W": "0.3333 0.3333 0.2865; 0.6667 0.6667 0.5000; 0.3333 0.3333 0.7135"}}, "run_times": ["r²SCAN+rVV10 relaxation in VASP, 2 runs (3 atoms): 64 to 112 s each on 8 vCPUs (AMD EPYC).", "r²SCAN+rVV10 relaxation in VASP (9 atoms): 222 s on 16 vCPUs (Intel Xeon).", "r²SCAN+rVV10 single point with carriers in VASP, 7 runs (9 atoms): 146 to 380 s each on 32 vCPUs (AMD EPYC, Intel Xeon).", "rev-vdW-DF2 relaxation in VASP, 2 runs (3 to 9 atoms): 74 to 271 s each on 8 vCPUs (AMD EPYC).", "rev-vdW-DF2 single point with carriers in VASP, 7 runs (9 atoms): 78 to 149 s each on 32 vCPUs (AMD EPYC, Intel Xeon).", "rev-vdW-DF2 single point with carriers and spin–orbit coupling in VASP, 7 runs (9 atoms): 604 to 1,090 s each on 32 vCPUs (AMD EPYC, Intel Xeon).", "LDA relaxation in VASP, 2 runs (3 to 9 atoms): 29 to 269 s each on 8 vCPUs (AMD EPYC).", "LDA single point with carriers in VASP, 7 runs (9 atoms): 72 to 130 s each on 32 vCPUs (AMD EPYC, Intel Xeon)."]}